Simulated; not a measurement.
{"formula": "ZrTiTa2", "space_group": "F-43m", "property": "orbital make-up of the electronic states", "method": {"name": "r²SCAN, with Löwdin's projections of the states", "program": "our DFT code", "known_error": "In our tests on 61 crystals, our DFT code and VASP agreed within 0.05 eV on a centre and 1 point on a share nine times in ten, but another choice of orbitals often changes a share by 10 to 60% of itself, and typically moves a centre by 0.1 eV, or by 0.3 for an early metal's d and 0.7 for a metal's p."}, "notes": ["Our DFT code projects the states on free atoms' orbitals, made orthogonal by Löwdin's method, and our own script averages over energy, so counts and shares are approximate.", "A shell's centre is the mean energy of the middle 80% of its filled states, over all its element's atoms, and its marks are the means around their 10% and 90% points. Its count includes its share of the bonds, so a formally empty shell has one too.", "Energies are from the Fermi level, and states are counted down to −17 eV. A shell may have gaps between its marks, so its centre is a mean and needn't be a level. Weight in a distant band can pull a mark far out, and the centre too.", "Densities of states are of both spins, and are converged to about 5%, except beside narrow peaks and in dips. Those at the Fermi level are averaged over about 0.1 eV, so beside a steep edge they take in its tail.", "The rest of the states lies in shells that aren't named, such as most elements' outer s, or in no orbital, as between the atoms. Most metals' empty p shells aren't projected on, so their neighbours' counts and shares take in part of that weight.", "These states are calculated without spin–orbit coupling, which would split Ta 5d.", "The remaining notes are on the crystal's structure and ground state.", "r²SCAN can give a metal moments that are too large, or that the real one lacks, and can choose the wrong order."], "structure": {"cell": {"a": 6.735}, "sites": [["Zr", "4a", 0, 0, 0], ["Ti", "4c", 0.25, 0.25, 0.25], ["Ta", "4b", 0.5, 0.5, 0.5], ["Ta", "4d", 0.75, 0.75, 0.75]], "relaxed_in": "r²SCAN", "starting_structure": "a calculated one from the Open Quantum Materials Database"}, "values": {"filled_shells": {"Zr 4d": {"electrons_per_atom": 3.2, "centre_eV": -1.65, "lower_mark_eV": -3.4, "upper_mark_eV": -0.3}, "Ti 3d": {"electrons_per_atom": 2.8, "centre_eV": -1.25, "lower_mark_eV": -3.0, "upper_mark_eV": -0.3}, "Ta 5d": {"electrons_per_atom": 4.1, "centre_eV": -1.52, "lower_mark_eV": -3.1, "upper_mark_eV": -0.4}}, "states_at_the_fermi_level_per_eV_per_atom": 1.25, "mean_states_per_eV_per_atom_in_ranges_from_the_fermi_level": {"−1.5 to 0 eV": 1.47, "−0.3 to 0 eV": 1.29, "0 to 0.3 eV": 1.29, "0 to 1.5 eV": 0.91}, "shares_at_the_fermi_level_percent": {"Ta 5d": 41, "Ti 3d": 21, "Zr 4d": 20, "the rest": 17}, "states_at_the_fermi_level_per_eV_per_atom_of_its_element": {"Zr 4d": 1.02, "Ti 3d": 1.06, "Ta 5d": 1.02}}, "ground_state": {"method": "r²SCAN", "program": "our DFT code", "energy_above_hull_meV_per_atom": 114, "magnetic_order": "ferromagnetic"}, "notes_on_the_results": {"notes": ["Within 1.5 eV of the Fermi level the density of states, per eV and atom and averaged over about 0.1 eV, is highest (2.14) at −1.05 eV. It stays above half of that from −1.33 to +0.62 eV. Within 1.5 eV of the Fermi level it is lowest (0.46) at the upper end of that range."]}, "run_times": {"this_property": ["Our DFT code, r²SCAN single point with density of states (4 atoms, 9×9×9 k-mesh, 17×17×17 k-mesh for the density of states, spin-polarised): 68 s on 4 vCPUs (Intel Xeon)."]}}